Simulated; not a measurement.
{"formula": "TiAu", "space_group": "P4/nmm", "property": "surface energy and work function", "of": {"face": "(0 0 1)", "termination": "Au, with Ti at 1.37 Å beneath it as cut"}, "method": {"name": "r²SCAN on a slab", "program": "dft", "known_error": "In our r²SCAN tests, work functions were 0.2 eV too low on average and up to 0.7 (37 faces of 16 crystals), and five elements' mean surface energies within 21% of measurement; compounds' are untested."}, "notes": ["The surface stress is rough: in our test on one face of a metal, it went from 0.8 to 1.9 N/m with the mesh and the thickness.", "The cut breaks 36.2 Au–Au (2.90 Å) and 18.1 Ti–Au (3.06 Å) bonds per nm², for the two new faces together.", "The slab is bare and stoichiometric. A learned potential (PET-OMat) chose its cut and starting positions, from which r²SCAN relaxed it. A reconstruction may have been missed, and no other thickness was tried.", "The values leave out spin–orbit coupling.", "The remaining notes are on the crystal's structure and ground state.", "A real form can lie above another if it is made at high pressure or temperature. DFT can also misrank two forms, as r²SCAN puts rutile above anatase, and hcp Co above bcc."], "caution": "The crystal's structure or ground state is in some doubt; see the notes after the results.", "structure": {"origin_choice": 2, "cell": {"a": 3.326, "c": 6.085}, "sites": [["Ti", "2c", 0.25, 0.25, 0.136], ["Au", "2c", 0.25, 0.25, 0.6395]], "relaxed_in": "r²SCAN", "starting_structure": "a calculated one from the Materials Project", "slab": {"atoms": 12, "thickness_A": 18.3, "surface_cell": {"a": 3.33, "b": 3.33, "gamma": 90.0}}}, "values": {"surface_energy_J_per_m2": 1.58, "work_function_eV": 4.8, "tensile_surface_stress_averaged_over_directions_N_per_m": 3.4, "outer_atoms_move_out_from_slab_middle_A": {"Au": 0.04}}, "ground_state": {"method": "r²SCAN", "program": "dft", "energy_above_hull_meV_per_atom": 6, "magnetic_order": "none"}, "notes_on_the_results": {"notes": ["The remaining notes are on the crystal's structure and ground state.", "The crystal lies 6 meV per atom above another structure of this formula, one from the Materials Project in space group Pmma."]}, "run_times": {"this_property": ["The learned potential PET-OMat, first guess at the structure, which DFT may not use (4 atoms): 5 s on 4 vCPUs (AMD EPYC).", "The learned potential PET-OMat, screening and relaxations of candidate slabs, 3 runs (at most 112 atoms): from 22 s (1 face) to 73 s (14 faces) on 16 vCPUs (Intel Xeon), summing to 2.1 min.", "r²SCAN relaxation in a fixed cell, 4 runs (cell with vacuum): from 8 s (12 atoms, 121 k-points, 4 steps) to 93 s (40 atoms, 33 k-points, 5 steps) on 16 vCPUs (AMD EPYC), summing to 2.6 min.", "r²SCAN single point, 5 runs: from 7 s (4 atoms, 3,179 k-points) to 27 s (4 atoms, 3,128 k-points) on 4 vCPUs (AMD EPYC), summing to 88 s.", "r²SCAN single point, 3 runs (cell with vacuum): from 26 s (20 atoms, 153 k-points) to 1.9 min (40 atoms, 85 k-points) on 16 vCPUs (AMD EPYC), summing to 2.8 min.", "Together these used 2.1 vCPU-hours.", "These runs were for 4 cuts of its faces together."]}}